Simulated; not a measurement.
{"formula": "Ba8Bi5Te", "space_group": "I-4", "property": "plasma frequency and Fermi velocity", "method": {"name": "r²SCAN+rVV10", "program": "The DFT code and BoltzTraP2 26.3.1", "known_error": "In our tests on 28 metals, its plasma frequencies missed the measured ones by 13% in the median and were mostly too high, most of all in the magnets Fe and FeSn, at 1.7 and 2.6 times the measured."}, "notes": ["BoltzTraP2 interpolated the bands from 144 irreducible k-points. The sums over the Fermi surface are at 300 K, without spin–orbit coupling. The plasma frequency is Drude's, unscreened. All electrons are taken to have one mean free path λ, which isn't calculated. Correlations that make electrons heavier are left out."], "caution": "The crystal's structure or ground state is in some doubt; see the notes after the results.", "structure": {"cell": {"a": 10.57, "c": 10.569}, "sites": [["Ba", "8g", 0.0722, 0.1776, 0.3018], ["Ba", "8g", 0.0729, 0.3219, 0.9453], ["Bi", "2a", 0, 0, 0], ["Bi", "8g", 0.1264, 0.2497, 0.6234], ["Te", "2c", 0, 0.5, 0.25]], "relaxed_in": "r²SCAN+rVV10", "starting_structure": "a calculated one from the Alexandria database"}, "values": {"plasma_frequency_eV": 1.29, "rms_fermi_velocity_1e5_m_per_s": 1.98, "resistivity_times_mean_free_path_1e-16_ohm_m2": 65.4, "lowest_plasma_frequency_eV": 1.27, "highest_plasma_frequency_eV": 1.34, "resistivity_times_mean_free_path_along_best_axis_1e-16_ohm_m2": 60.8, "resistivity_times_mean_free_path_along_worst_axis_1e-16_ohm_m2": 67.9}, "ground_state": {"method": "r²SCAN+rVV10", "program": "dft", "energy_above_hull_meV_per_atom": 11, "magnetic_order": "none"}, "notes_on_the_results": {"notes": ["The plasma frequency is 1.27 eV in the ab plane and 1.34 along c, with a root mean square of 1.29. On their own k-mesh, these sums have 0.69 states per eV and atom at the Fermi level.", "The resistivity times λ is 67.9 × 10⁻¹⁶ Ω m² in the ab plane and 60.8 along c, with a harmonic mean of 65.4.", "The remaining notes are on the crystal's structure and ground state.", "The ground state's Fermi level lies about 0.3 eV below a gap of about 1.1 eV, with 1 hole between them for every 14 atoms.", "Spin–orbit coupling takes the ground state's density of states at the Fermi level from 0.67 to 0.33 per eV per atom. So large a change may come from a sharp peak, and is then unreliable."]}, "run_times": {"this_property": ["r²SCAN+rVV10 single point with band energies, 5 runs (14 atoms, 72 k-points): from 14 s (bands at 21 k-points) to 2.1 min (bands at 320 k-points) on 16 vCPUs (AMD EPYC), summing to 5.6 min.", "BoltzTraP2, band interpolation and Boltzmann transport, 3 runs (14 atoms): from 2 s (5 bands, 21 irreducible k-points) to 3 s (6 bands, 144 irreducible k-points) on 4 vCPUs (Intel Xeon), summing to 8 s.", "Together these used 90 vCPU-minutes."]}}